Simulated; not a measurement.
{"formula": "La2Zn5Si3", "space_group": "P4mm", "property": "electric field gradients and quadrupole couplings", "method": {"name": "r²SCAN", "program": "dft", "known_error": "In our tests on 74 crystals, 83 quadrupole couplings of various elements lay typically 10% from the measured ones, and within 25% four times in five, though small ones can be far off."}, "notes": ["The gradients are for atoms at rest. Vzz is the tensor's principal value of largest size. A coupling is the size of eQVzz/h, for the isotope's tabulated quadrupole moment Q (Stone, IAEA, INDC(NDS)-0833, 2021). A site's number counts its element's sites in the structure's order."], "values": {"sites": {"La1": {"Vzz_1e21_V_per_m2": 5.09, "asymmetry": 0.0, "Vzz_axis": "along c", "isotope": "139La", "quadrupole_coupling_size_MHz": 25.4, "highest_NQR_line_MHz": 5.44}, "La2": {"Vzz_1e21_V_per_m2": 6.33, "asymmetry": 0.0, "Vzz_axis": "along c", "isotope": "139La", "quadrupole_coupling_size_MHz": 31.5, "highest_NQR_line_MHz": 6.76}, "Zn1": {"Vzz_1e21_V_per_m2": 0.58, "asymmetry": 0.0, "isotope": "67Zn", "quadrupole_coupling_size_MHz": 1.7, "highest_NQR_line_MHz": 0.511}, "Zn2": {"Vzz_1e21_V_per_m2": -3.22, "asymmetry": 0.21, "isotope": "67Zn", "quadrupole_coupling_size_MHz": 9.49, "highest_NQR_line_MHz": 2.82}, "Zn3": {"Vzz_1e21_V_per_m2": -3.67, "asymmetry": 0.63, "isotope": "67Zn", "quadrupole_coupling_size_MHz": 10.8, "highest_NQR_line_MHz": 3.05}, "Si1": {"Vzz_1e21_V_per_m2": 1.05, "asymmetry": 0.0}, "Si2": {"Vzz_1e21_V_per_m2": 2.03, "asymmetry": 0.0}, "Si3": {"Vzz_1e21_V_per_m2": 2.6, "asymmetry": 0.0}}}, "structure": {"cell": {"a": 4.251, "c": 10.308}, "sites": [["La", "1a", 0, 0, 0], ["La", "1b", 0.5, 0.5, 0.4977], ["Zn", "1a", 0, 0, 0.6203], ["Zn", "2c", 0.5, 0, 0.2487], ["Zn", "2c", 0.5, 0, 0.7504], ["Si", "1a", 0, 0, 0.3837], ["Si", "1b", 0.5, 0.5, 0.1163], ["Si", "1b", 0.5, 0.5, 0.8861]], "relaxed_in": "r²SCAN", "starting_structure": "a guess, made by putting other elements into another crystal's structure, and relaxing or resizing it with learned potentials"}, "ground_state": {"method": "r²SCAN", "program": "dft", "energy_above_hull_meV_per_atom": 9, "magnetic_order": "none"}, "notes_on_the_results": {"notes": ["At Zn1, Zn2, Zn3, Si1, Si2 and Si3, a coarser mesh of k-points may change the gradient by up to a quarter, or by 0.04 × 10²¹ V/m² where it is small."]}, "run_times": {"this_property": ["r²SCAN single point with electric field gradients (10 atoms, 2,250 k-points): 23 s on 16 vCPUs (AMD EPYC).", "r²SCAN single point with electric field gradients (10 atoms, 968 k-points): 46 s on 4 vCPUs (AMD EPYC).", "Together these used 9.2 vCPU-minutes."]}}